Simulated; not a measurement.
{"formula": "SnO(SO4)", "space_group": "C2/c", "property": "lattice thermal conductivity", "of": {"temperature_K": 600}, "method": {"name": "the phonons' Boltzmann equation with three-phonon, four-phonon and isotope scattering, and wave-like tunnelling between branches, on forces from r²SCAN", "program": "The DFT code, phono3py 4.13 and FourPhonon 1.3, with our own scripts for the force constants", "known_error": "In our tests near 300 K, some in PBEsol, crystals that were too anharmonic for this method or had imaginary modes came out at 0.3 to 4 times the measured value."}, "notes": ["The crystal is taken as perfectly ordered, and any mixing of its elements on one kind of site, as in a solid solution, would usually lower the conductivity, and greatly if their masses differ widely.", "An element's sites are numbered in the order in which the structure lists them.", "Wavevectors q are in the reciprocal axes of the conventional cell.", "The values leave out spin–orbit coupling.", "The remaining notes are on the crystal's structure and ground state.", "The gap in r²SCAN is typically 20 to 30% too narrow, by our tests."], "caution": "Some of these results are doubtful; see the notes after them.", "structure": {"cell": {"a": 6.978, "b": 8.288, "c": 7.085, "beta": 115.76}, "sites": [["Sn", "4a", 0, 0, 0], ["S", "4e", 0, 0.3361, 0.25], ["O", "4e", 0, 0.9103, 0.25], ["O", "8f", 0.0891, 0.2345, 0.1355], ["O", "8f", 0.1696, 0.4394, 0.4004]], "relaxed_in": "r²SCAN", "starting_structure": "a calculated one from the Alexandria database"}, "values": {"conductivity_W_per_m_K": null}, "ground_state": {"method": "r²SCAN", "program": "dft", "energy_above_hull_meV_per_atom": 24, "magnetic_order": "none"}, "notes_on_the_results": {"notes": ["The conductivity isn't settled, since the calculation gives its phonons a mean width of 15.1% of their frequencies, counting none as over 100%, which is too wide for the method, whose limit is 8%. That width may be the method's error, since the crystal has stiff bonds, with phonons up to 1230 cm⁻¹, and where such bonds swing, as in a molecular ion, this method can overstate four-phonon scattering. Without four-phonon scattering, whose calculated rates are unsure once they are so high, the mean width would be 5.0%. The fitted force constants give no imaginary phonon.", "The solution itself came to 1.05 W/(m K), as a mean over directions. That and the figures below may be far off, and count as no values. In our tests, crystals that were too anharmonic mostly came out at 0.4 to 0.9 times their measured conductivities, but CuI at 4 times. The force constants were fitted to the forces in 100 randomly displaced supercells, with Born charges found by perturbation theory with r²SCAN.", "By direction, the solution came to 1.01 W/(m K) along a, 0.82 along b and 1.25 along c, and its principal values are 0.82, 1.01 and 1.32. The lowest lies along b.", "The heat capacity is 2.71 MJ/(m³ K). In displacements as large as classical thermal motion's, the cubic forces are 18% of the harmonic ones. The strongest bonds set that figure, which says little of a loosely held atom. Over all the modes, most of which carry little heat, the phonons' widths are on average 15.1% of their frequencies, and would be 5.0% without four-phonon scattering. Four-phonon collisions make 53% of the scattering of those that carry the heat.", "Half of the heat is carried by phonons below 116 cm⁻¹, and nine tenths below 802, in a spectrum that reaches 1230 and whose widest gap runs from 880 to 1023. Half is carried by free paths of over 1.1 nm, in modes that hold 3.3% of the heat capacity. Half is carried by phonons that are faster than 2.4 km/s, and half by those that live longer than 0.50 ps. These medians follow whichever modes still carry the heat, so more scattering can raise them.", "By frequency, in steps of 100 cm⁻¹ from zero, the shares of the heat are 47, 18, 13, 3, 6, 1, 1, 1 and 8%, with 2% above 900. By branch, counted from the lowest at each wavevector, the first 6 carry 15, 26, 3, 4, 3 and 3%, and the other 36 together 47%.", "These are the 8 modes with the largest shares of the heat on this mesh of 490 wavevectors, each with its number of equivalent wavevectors, its frequency, speed and lifetime, and their joint share: branch 2 at q = (0, 0, 1/7), ×2, 28 cm⁻¹, 4.4 km/s, 8.5 ps, 5.2%; branch 2 at q = (1/7, 0, −1/7), ×2, 25 cm⁻¹, 4.1 km/s, 5.6 ps, 3.1%; branch 2 at q = (1/7, 0, 0), ×2, 21 cm⁻¹, 2.6 km/s, 6.6 ps, 1.4%; branch 1 at q = (1/7, 1/5, −1/7), ×4, 27 cm⁻¹, 2.6 km/s, 3.5 ps, 1.4%; branch 1 at q = (0, 0, 1/7), ×2, 18 cm⁻¹, 2.6 km/s, 5.7 ps, 1.2%; branch 1 at q = (0, 1/5, 0), ×2, 18 cm⁻¹, 2.4 km/s, 5.1 ps, 1.1%; branch 2 at q = (1/7, 1/5, 0), ×4, 27 cm⁻¹, 2.3 km/s, 3.3 ps, 1.0%; branch 2 at q = (1/7, 0, 1/7), ×2, 50 cm⁻¹, 4.1 km/s, 2.3 ps, 1.0%. The modes nearest Γ also stand for the longer waves that the mesh misses, so their shares, and those of the lowest frequencies, depend on the mesh. The four-phonon rates are sampled at random, so the lifetime and share of a mode that is scattered mostly that way can be far off.", "It would be 133% higher without four-phonon scattering, the same with one isotope of each element, and the same by relaxation times, which treat every collision as resisting the flow. The rise without four-phonon scattering is more than those collisions' share suggests, partly since it rests on modes with little other scattering, which are sampled coarsely. Tunnelling between modes gives 53% of it, or 0.55 W/(m K), which is left out of the shares of the heat above. Our own correction for the longest sound waves, which phono3py's mesh samples poorly, gives 4% of the conductivity. In grains of 100 nm, whose walls scatter every phonon, it is 1.02 W/(m K), or 97% as much. That includes 0.55 W/(m K) of tunnelling, which was calculated again with the walls' scattering added to the modes' widths. Of the heat in those grains, tunnelling aside, half is carried below 127 cm⁻¹ and nine tenths below 803, and the lowest three branches carry 41%. With tunnelling, the conductivity within such a grain is 0.98 W/(m K) along a, 0.81 along b and 1.23 along c. Tunnelling isn't calculated again for the mean values without four-phonon scattering and with one isotope of each element, but is held at 0.55 W/(m K).", "By the fitted force constants, the lowest optical mode at Γ is 43 cm⁻¹, with 92% of its kinetic energy on O (65% on O3 and 22% on O2); and the lowest mode of the waves that double the cell, at q = (1/2, 1/2, 1/2), is 48 cm⁻¹, with 80% of its kinetic energy on O (53% on O3 and 25% on O2) and 17% on Sn. A mode can be low because its atoms are heavy, so these shares needn't show which atom is held most loosely.", "At 600 K its phonons are strongly damped. Heat then also shifts their frequencies, which is left out, and can change the value by a third or more. The widths and the four-phonon share may be too high, and the conductivity too low, since the crystal has stiff bonds, with phonons up to 1230 cm⁻¹, and where such bonds swing, as in a molecular ion, this method can overstate four-phonon scattering.", "A separate calculation of its harmonic spectrum, by frozen waves, found no imaginary mode at its own wavevectors."]}, "run_times": {"this_property": ["Drawing of randomly displaced supercells: 2 s on 4 vCPUs (AMD EPYC).", "r²SCAN single point, 72 runs: from 7 s (56 atoms, 2×2×2 k-mesh) to 16 s (70 atoms, 12 k-points) on 16 vCPUs, summing to 12 min.", "r²SCAN single point, 32 runs: from 12 s (42 atoms, 4 k-points) to 27 s (42 atoms, 12 k-points) on 4 vCPUs (AMD EPYC), summing to 11 min.", "r²SCAN DFPT permittivity and Born charges with their ground state (14 atoms, 63 k-points, further k-points of its own for the field's response): 14 s on 16 vCPUs (AMD EPYC).", "phono3py and FourPhonon, phonon Boltzmann transport with three-phonon scattering and randomly sampled four-phonon processes, after a fit of force constants to given forces (14 atoms, 490 three-phonon q-points): 4.6 min on 16 vCPUs (Intel Xeon).", "Together these used 5.1 vCPU-hours."]}}